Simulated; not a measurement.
{"formula": "La10Ge3Bi3", "space_group": "P-62m", "property": "relaxed structure and formation energy", "method": {"name": "r²SCAN", "program": "dft", "known_error": "On alloys and other crystals with few anions or none in our tests, it missed measured formation enthalpies by 0.05 eV per atom and volumes by 1.5% on average. Its competing phases and elements may have used any of our builds. Put on one zero, their energies agreed within 0.13 meV per atom in nine of ten, but about one magnetic run in fifty ended in another state."}, "notes": ["A learned potential took the relaxation's first steps, and DFT finished it. No distortion of lower symmetry was looked for, except any that an order of spins or orbitals brings, so the crystal may be unstable against one.", "The values with spin–orbit coupling rest on a further run, with no atom moved and the spins started along c. All the others leave it out.", "The hull is built from a list of measured and predicted phases of these elements, in the same method. Most of those were relaxed by a learned potential and then loosely by DFT, which in a few left the potential's cell as it was.", "Without spin–orbit coupling, which lowers free atoms of Tl, Pb, Bi and Po, the cohesive energy is too high.", "The states at the Fermi level are averaged over about 0.1 eV.", "A label such as La1 counts that element's sites, in the structure's order.", "The formation energy is relative to double hcp La, diamond Ge and rhombohedral Bi.", "Our list of phases has no other structure of this formula, so none was compared.", "r²SCAN can give a metal moments that are too large, or that the real one lacks, and can choose the wrong order."], "structure": {"cell": {"a": 9.438, "c": 6.796}, "sites": [["La", "3f", 0.2519, 0, 0], ["La", "3g", 0.7473, 0, 0.5], ["La", "4h", "1/3", "2/3", 0.2343], ["Ge", "3f", 0.6183, 0, 0], ["Bi", "3g", 0.3893, 0, 0.5]], "relaxed_in": "r²SCAN", "before_relaxation": {"source": "a calculated one from the Alexandria database", "space_group": "P-62m", "cell": {"a": 9.429, "c": 6.754}, "sites": [["La", "3f", 0.248, 0, 0], ["La", "3g", 0.7491, 0, 0.5], ["La", "4h", "1/3", "2/3", 0.228], ["Ge", "3f", 0.6196, 0, 0], ["Bi", "3g", 0.3904, 0, 0.5]]}}, "values": {"formation_energy_eV_per_atom": -0.882, "energy_above_hull_meV_per_atom": 72, "cohesive_energy_eV_per_atom": 4.49, "band_gap_eV": 0.0, "states_at_fermi_level_per_eV_per_atom": 0.65, "unenhanced_sommerfeld_coefficient_mJ_per_K2_per_mol_of_atoms": 1.52, "density_g_per_cm3": 7.08, "volume_Å3_per_atom": 32.77, "magnetic_order": "ferromagnetic", "kind_of_order_is_decided_in_this_method": true, "net_moment_μB_per_formula_unit": 4.8, "formation_energy_with_spin_orbit_eV_per_atom": -0.873, "band_gap_with_spin_orbit_eV": 0.0, "states_at_fermi_level_with_spin_orbit_per_eV_per_atom": 0.65, "dimensions_of_bonding": 3, "is_polar": false, "nearest_neighbours_Å": {"La–Ge": 3.17, "La–La": 3.18, "La–Bi": 3.23}, "neighbours": {"La1": "3 Ge (2 at 3.17 and 1 at 3.46 Å), 2 Bi at 3.64 Å and 10 La (4 at 3.93, 2 at 4.12 and 4 at 4.15 Å)", "La2": "3 Bi (2 at 3.23 and 1 at 3.38 Å), 2 Ge at 3.61 Å and 10 La (4 at 4.02, 2 at 4.13 and 4 at 4.15 Å)", "La3": "8 La (1 at 3.18 and 7 at 3.61 to 4.02 Å), 3 Ge at 3.35 Å and 3 Bi at 3.43 Å", "Ge": "9 La at 3.17 to 3.61 Å", "Bi": "9 La at 3.23 to 3.64 Å"}, "lowest_mixture_of_other_formulas": [{"formula": "La5GeBi2", "space_group": "Pnma", "share_of_atoms": 0.75, "formation_energy_eV_per_atom": -0.986, "structure_is_by_analogy": true}, {"formula": "La4Ge3", "space_group": "I-43d", "share_of_atoms": 0.146, "formation_energy_eV_per_atom": -0.974, "structure_is_by_analogy": true}, {"formula": "La7Ge3", "space_group": "P6_3mc", "share_of_atoms": 0.104, "formation_energy_eV_per_atom": -0.696, "structure_is_from": "Alexandria"}], "energy_above_that_mixture_meV_per_atom": 72}, "run_times": {"relaxation_and_ground_state": ["The learned potential PET-MAD, first guess at the structure, which DFT may not use (16 atoms): 19 s on 4 vCPUs (AMD EPYC).", "r²SCAN single point, 3 runs (16 atoms): from 55 s (150 k-points, light settings) to 2.0 min (36 k-points, spin-polarised) on 4 vCPUs (Intel Xeon), summing to 4.6 min.", "r²SCAN single point, 7 runs (spin-polarised): from 64 s (16 atoms, 150 k-points, light settings) to 6.0 min (32 atoms, 75 k-points, light settings) on 16 vCPUs (Intel Xeon), summing to 17 min.", "r²SCAN relaxation, 2 runs (16 atoms, 96 k-points): 42 s (8 steps) and 2.5 min (spin-polarised, 5 steps) on 16 vCPUs (Intel Xeon).", "r²SCAN single point with band energies (16 atoms, 216 k-points, bands at 68 k-points, spin-polarised): 3.7 min on 16 vCPUs (Intel Xeon).", "r²SCAN single point with density of states (16 atoms, 45 k-points, 360-point k-mesh for the density of states, spin-polarised): 40 s on 16 vCPUs (AMD EPYC).", "r²SCAN+SOC single point with density of states (16 atoms, 45 k-points, 360-point k-mesh for the density of states): 2.1 min on 16 vCPUs (AMD EPYC).", "Together these used 7.5 vCPU-hours."]}}